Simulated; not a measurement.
{"formula": "Bi2O(SO4)2", "space_group": "P-1", "property": "Seebeck coefficient against doping and temperature", "of": {"carriers": "holes"}, "method": {"name": "Boltzmann equation at a constant relaxation time, on HSE06's bands without spin–orbit coupling, as our own script fitted them to its levels and r²SCAN's", "program": "The DFT code and BoltzTraP2 26.3.1", "known_error": "In our only tests with gaps over 1 eV in r²SCAN, on three oxides and TiCoSb, whose gaps reach 2.2 eV, it fell short of all 14 measured coefficients, typically by a third. Those tests were with spin–orbit coupling."}, "notes": ["BoltzTraP2 interpolated the bands from 108 k-points that symmetry leaves distinct, and misses further points near the edges by about 2 meV.", "Each mass is that of one parabolic band with as many holes and the same conductivity or Seebeck coefficient.", "The values without an axis are for grains of all orientations side by side. In so low a symmetry the axes are the conductivity's principal ones, which are found anew at each doping and temperature.", "While one sign of carrier conducts, the coefficient depends on how the relaxation time changes with energy, and not on its length. The second set of values has scattering in proportion to the density of states, which in doped crystals missed measurements by more, nearly always falling short, and sometimes had the wrong sign.", "The highest power factor is sought among the dopings of 10¹⁷ to 10²¹ per cm³ that give the coefficient the carriers' own sign, and leave the Fermi level within 0.5 eV of the gap.", "Doping only moves the Fermi level in the static crystal's bands, which is crude at 10²¹ per cm³. Phonon drag and polarons are left out, and whether the crystal can be so doped or so heated isn't calculated.", "The remaining notes are on the crystal's structure and ground state.", "With spin–orbit coupling a gap in r²SCAN is usually too narrow, so it needn't be nearer the real one than the gap without."], "caution": "Some of these results are doubtful; see the notes after them.", "structure": {"cell": {"a": 6.752, "b": 11.268, "c": 14.283, "alpha": 79.68, "beta": 88.19, "gamma": 89.53}, "sites": [["Bi", "2i", 0.1561, 0.0062, 0.3629], ["Bi", "2i", 0.1679, 0.4571, 0.8447], ["Bi", "2i", 0.2242, 0.1359, 0.8696], ["Bi", "2i", 0.2493, 0.3676, 0.6217], ["Bi", "2i", 0.321, 0.2688, 0.0888], ["Bi", "2i", 0.3195, 0.7034, 0.6257], ["S", "2i", 0.1844, 0.8133, 0.8141], ["S", "2i", 0.2005, 0.314, 0.3298], ["S", "2i", 0.2562, 0.6675, 0.401], ["S", "2i", 0.263, 0.9462, 0.1152], ["S", "2i", 0.3176, 0.5728, 0.0793], ["S", "2i", 0.3354, 0.0822, 0.5839], ["O", "2i", 0.0215, 0.7765, 0.8841], ["O", "2i", 0.0411, 0.2915, 0.404], ["O", "2i", 0.0951, 0.5971, 0.3708], ["O", "2i", 0.1068, 0.8897, 0.0689], ["O", "2i", 0.1071, 0.8706, 0.7199], ["O", "2i", 0.1293, 0.3758, 0.2386], ["O", "2i", 0.1633, 0.6255, 0.1334], ["O", "2i", 0.1832, 0.7876, 0.4147], ["O", "2i", 0.1959, 0.0097, 0.5352], ["O", "2i", 0.1947, 0.3043, 0.7694], ["O", "2i", 0.1811, 0.9776, 0.206], ["O", "2i", 0.2153, 0.1269, 0.6594], ["O", "2i", 0.2266, 0.4677, 0.042], ["O", "2i", 0.2326, 0.2783, 0.9486], ["O", "2i", 0.2533, 0.5237, 0.6871], ["O", "2i", 0.2906, 0.1943, 0.3148], ["O", "2i", 0.2959, 0.703, 0.7941], ["O", "2i", 0.3245, 0.06, 0.0509], ["O", "2i", 0.3233, 0.8918, 0.8497], ["O", "2i", 0.327, 0.6018, 0.4952], ["O", "2i", 0.3646, 0.3808, 0.3634], ["O", "2i", 0.3842, 0.6607, 0.9955], ["O", "2i", 0.4159, 0.1832, 0.5157], ["O", "2i", 0.4225, 0.6781, 0.3308], ["O", "2i", 0.4301, 0.8624, 0.135], ["O", "2i", 0.4826, 0.5243, 0.1399], ["O", "2i", 0.4943, 1.0007, 0.6275]], "relaxed_in": "r²SCAN", "starting_structure": "a measured one from the Crystallography Open Database"}, "values": {"net_doping_per_cm3": [1e+18, 1e+19, 1e+20, 1e+21], "seebeck_coefficient_microvolt_per_K": {"300 K": [632, 434, 242, 93], "600 K": [729, 530, 334, 148], "900 K": [766, 567, 369, 173]}, "seebeck_coefficient_with_scattering_by_density_of_states_microvolt_per_K": {"300 K": [570, 371, 176, 35], "600 K": [676, 478, 282, 113], "900 K": [732, 533, 336, 150]}, "seebeck_coefficient_by_axis_microvolt_per_K": {"best conducting": {"300 K": [631, 433, 240, 90], "600 K": [729, 531, 334, 150], "900 K": [768, 570, 372, 177]}, "second": {"300 K": [622, 424, 232, 89], "600 K": [716, 518, 322, 135], "900 K": [750, 551, 353, 154]}, "third": {"300 K": [700, 502, 306, 122], "600 K": [770, 572, 373, 178], "900 K": [795, 597, 398, 198]}}, "conductivity_over_relaxation_time_1e18_per_ohm_m_s": {"300 K": [0.0059, 0.059, 0.54, 3.2], "600 K": [0.0033, 0.033, 0.32, 2.6], "900 K": [0.0024, 0.024, 0.24, 2.1]}, "conductivity_over_relaxation_time_by_axis_1e18_per_ohm_m_s": {"best conducting": {"300 K": [0.011, 0.11, 0.99, 5.7], "600 K": [0.006, 0.06, 0.58, 4.7], "900 K": [0.0045, 0.044, 0.44, 3.8]}, "second": {"300 K": [0.006, 0.06, 0.54, 2.9], "600 K": [0.0031, 0.031, 0.3, 2.3], "900 K": [0.0021, 0.021, 0.21, 1.8]}, "third": {"300 K": [0.00099, 0.0099, 0.1, 0.92], "600 K": [0.00086, 0.0086, 0.085, 0.8], "900 K": [0.00075, 0.0075, 0.075, 0.71]}}, "fermi_level_below_the_valence_band_top_eV": {"300 K": [-0.14, -0.08, -0.02, 0.07], "600 K": [-0.34, -0.22, -0.1, 0.04], "900 K": [-0.56, -0.38, -0.2, 0.0]}, "conductivity_mass_in_electron_masses": {"300 K": [4.8, 4.8, 5.2, 8.8], "600 K": [8.5, 8.5, 8.8, 11], "900 K": [12, 12, 12, 13]}, "seebeck_mass_in_electron_masses": {"300 K": [2.9, 2.9, 2.9, 3.3], "600 K": [3.1, 3.1, 3.1, 3.0], "900 K": [2.7, 2.7, 2.7, 2.5]}, "highest_power_factor_over_relaxation_time_1e10_W_per_m_K2_s": {"300 K": 3.6, "600 K": 6.0, "900 K": 6.4}, "doping_at_that_power_factor_per_cm3": {"300 K": 3e+20, "600 K": 7e+20, "900 K": 8e+20}, "seebeck_coefficient_at_that_power_factor_microvolt_per_K": {"300 K": 172, "600 K": 181, "900 K": 192}, "gap_of_these_bands_eV": 5.19}, "ground_state": {"method": "r²SCAN", "program": "dft", "energy_above_hull_meV_per_atom": 0, "magnetic_order": "none"}, "notes_on_the_results": {"notes": ["The bands are r²SCAN's, corrected by a fit to HSE06's own levels at 45 k-points. Near the edges the fit misses a point that is left out of it by about 16 meV, on average.", "The bands have a gap of 5.19 eV, against a gap of 4.37 eV in r²SCAN.", "Within 0.3 eV of their top, the valence bands have maxima at the zone-boundary point k = (0.5, 0, 0) (one valley), at the zone-boundary point k = (0.5, 0, 0) (one valley, 0.04 eV lower), at the zone-boundary point k = (0.5, 0.5, 0.5) (one valley, 0.16 eV lower) and at the zone-boundary point k = (0.5, 0.5, 0) (one valley, 0.29 eV lower). Here k is in the reciprocal axes of the conventional cell. Near the valence band's top the fit misses one of HSE06's own levels by 66 meV, so a valley there may be only the fit's, and the holes' masses and coefficients may be well off. Valleys with a barrier of under 15 meV between them count as one.", "These bands leave out spin–orbit coupling, which in so large a cell could need more than the 108 GiB of memory that we gave a run. It would change the coefficient wherever it splits or moves a band's edge. In the DFT code's r²SCAN, the bands have a gap of 3.50 eV with it, and a gap of 4.37 eV without.", "The remaining notes are on the crystal's structure and ground state.", "The ground state's band edges weren't searched for again with spin–orbit coupling, so its gap with that may be too wide.", "Without spin–orbit coupling, a wide gap in r²SCAN of an oxide of Bi is typically within about 10% of the measured edge of absorption."]}, "run_times": {"this_property": ["r²SCAN single point with band energies, 6 runs (78 atoms, 12 k-points): from 18 s (bands at 8 k-points) to 1.9 min (bands at 41 k-points) on 16 vCPUs, summing to 6.7 min.", "Gaussian-process model of a hybrid's correction to the bands, 4 runs: 1 to 3 s each on 4 vCPUs (AMD EPYC), summing to 8 s.", "HSE06 single point with band energies, 7 runs (78 atoms, 4 k-points, bands at 6 k-points, light settings): 36 s to 1.8 min each on 32 vCPUs, summing to 8.4 min.", "BoltzTraP2, band interpolation and Boltzmann transport (78 atoms, 50 bands, 108 irreducible k-points): 5 s on 4 vCPUs (AMD EPYC).", "BoltzTraP2, band interpolation and search for valleys (78 atoms, 50 bands, 108 irreducible k-points): 2 s on 4 vCPUs (AMD EPYC).", "Together these used 6.3 vCPU-hours."]}}